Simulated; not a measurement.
{"formula": "Ba3Sr6Ca", "space_group": "P2_1/m", "property": "Bader charges", "method": {"name": "r²SCAN, with Bader's analysis of the density", "program": "our DFT code", "known_error": "In our tests on over 100 crystals, our DFT code's and VASP's mean charges of an element differed by 0.01 e in the median, and by about 0.3 e at most, in perchlorates, where our DFT code's match a calculation with all the electrons."}, "notes": ["Sites are numbered by element in the order of the structure's list, and are given only where an element's atoms differ by 0.05 e or more.", "A Bader charge is not an oxidation state: in a salt it's usually smaller, and in an alloy it also counts how the atoms share the space.", "Our own script averages the atoms' charges, and gives any maximum of the density on a bond between two like atoms of a non-metal or metalloid to those atoms."], "caution": "Some of these results are doubtful; see the notes after them.", "values": {"mean_charges_e": null}, "structure": {"cell": {"a": 11.538, "b": 7.024, "c": 15.132, "beta": 109.35}, "sites": [["Ba", "2e", 0.0962, 0.25, 0.2344], ["Ba", "2e", 0.3005, 0.25, 0.0293], ["Ba", "2e", 0.6935, 0.25, 0.6287], ["Sr", "2e", 0.0993, 0.25, 0.7246], ["Sr", "2e", 0.2904, 0.25, 0.5349], ["Sr", "2e", 0.4995, 0.25, 0.8322], ["Sr", "2e", 0.509, 0.25, 0.3348], ["Sr", "2e", 0.7034, 0.25, 0.1409], ["Sr", "2e", 0.9005, 0.25, 0.9329], ["Ca", "2e", 0.9033, 0.25, 0.4366]], "relaxed_in": "r²SCAN", "starting_structure": "a calculated one from the Alexandria database"}, "ground_state": {"method": "r²SCAN", "program": "our DFT code", "energy_above_hull_meV_per_atom": 0, "magnetic_order": "ferromagnetic", "kind_of_order_is_decided_in_this_method": false}, "notes_on_the_results": {"notes": ["A run for this analysis departs from the ground state's: a moment differs by 0.34 μB. So one of the two isn't converged, or they are in different states. For that reason its figures, which follow, don't count as the crystal's values.", "Bader charges, in e, as each element's mean: Ba +0.40, Sr +0.03 and Ca −0.90.", "The density has maxima away from the nuclei, whose 0.47 electrons per formula unit belong to no atom.", "Where an element's atoms differ, their charges by site are: Ba1 +0.35, Ba2 +0.46, Ba3 +0.40, Sr1 +0.32, Sr2 +0.04, Sr3 −0.26, Sr4 +0.18, Sr5 +0.00 and Sr6 −0.12.", "The atoms' regions have mean volumes, in Å³, of: Ba 52.7, Sr 56.3 and Ca 71.7.", "The remaining notes are on the crystal's structure and ground state.", "The magnetic order is undecided, since no order with opposed spins was tried. DFT often gives a metal weak moments that the real one lacks, so this one's may not be real."]}, "run_times": {"this_property": ["Our DFT code, r²SCAN single point with Bader charges (20 atoms, 96 k-points, spin-polarised): 19 min on 32 vCPUs (AMD EPYC)."]}}